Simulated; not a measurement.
{"series": "on θ-TaN(0001), with a full layer of NH in the places of the next N: first Ta(NtBu)(NEt₂)₃ binds at N–H and loses NEt₂ as HNEt₂; and in this step the radical R takes a hydrogen from the grafted group's NEt₂", "what_changes": "the radical R", "about": "These values are gathered from the members' own records, and the series may have further members that aren't given here. A pair of members is compared in the methods that have both. The methods disagree on it if two put it in opposite orders, each by more than any stated margin, and it's otherwise too close to tell if one is within that margin. Signs are counted likewise. A percentage is null where the mean size is within the margin. Agreement between methods doesn't show that they're right.", "quantities": [{"quantity": "the largest rise on the whole way from the reactants to the products, any desorption included, in eV", "methods_and_checks": ["Plane-wave PAW DFT on slabs in the DFT code, with no zero-point terms. A learned potential proposed the structures, r²SCAN+rVV10 converged them, and any other method is a single point on those. This sort of step hasn't been checked against measurements. Where 17 of our saddles' energies from the gas were set against experiments, mostly for small molecules on silicon and metals, r²SCAN+rVV10 was off by 0.38 eV on average (70% of their mean size), and too low in 16. On the same structures the error was 0.30 eV (55%) in rev-vdW-DF2, 0.28 eV (51%) in RPBE. RPBE has no dispersion term, so can put a state that dispersion binds, as it does a large adsorbed molecule, far too high. The methods' agreement is therefore also counted without it."], "members": [{"member": "H", "note": "No saddle was found. Its own record lists a doubt. Its radical was aimed by rule, with no wider search. Its largest rise ends at a product far above its lowest. The program warned of one of its states in rev-vdW-DF2 and RPBE.", "r²SCAN+rVV10": 0.05, "rev-vdW-DF2": 0.04, "RPBE": 0.0}, {"member": "N", "note": "No path was found."}, {"member": "NH₂", "note": "Its own record lists a doubt. Its radical was aimed by rule, with no wider search. Its largest rise ends at a product far above its lowest. The program warned of one of its states in rev-vdW-DF2 and RPBE.", "r²SCAN+rVV10": 0.2, "rev-vdW-DF2": 0.16, "RPBE": 0.14}], "agreement": {"margin": 0.03, "all methods but RPBE": {"on_each_member's_sign": {"agree": 2, "disagree": 0}, "on_each_pair's_order": {"agree": 1, "disagree": 0}}, "all methods": {"on_each_member's_sign": {"agree": 1, "disagree": 0, "too_close_to_tell": 1}, "on_each_pair's_order": {"agree": 1, "disagree": 0}}, "rev-vdW-DF2 against r²SCAN+rVV10": {"on_each_member's_sign": {"agree": 2, "disagree": 0}, "on_each_pair's_order": {"agree": 1, "disagree": 0}, "mean_difference": -0.025, "mean_absolute_difference_as_percent_of_the_mean_size": 20.0, "mean_absolute_difference_in_changes_between_members_as_percent_of_their_mean_size": 20.0}, "RPBE against r²SCAN+rVV10": {"on_each_member's_sign": {"agree": 1, "disagree": 0, "too_close_to_tell": 1}, "on_each_pair's_order": {"agree": 1, "disagree": 0}, "mean_difference": -0.055, "mean_absolute_difference_as_percent_of_the_mean_size": 44.0, "mean_absolute_difference_in_changes_between_members_as_percent_of_their_mean_size": 6.7}}}]}